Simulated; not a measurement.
{"material": "amorphous Ge₃₁Si₁₃In₁₂Se₄₄", "nominal_atomic_percent": {"Ge": 31.0, "In": 12.0, "Se": 44.0, "Si": 13.0}, "how_its_cells_were_made": "A learned potential (a NEP) cooled 6 melts of about 100 atoms (starting temperature 1200 K) at 0.7 K/ps, under 0.3 GPa, and another, PET-MAD, annealed them. VASP, in r²SCAN+rVV10 without spin, then relaxed each glass's atoms and volume at 0 K. The melts were cooled under a load, which was chosen to bring six trial glasses near their measured densities. So fast a quench leaves more disorder than a real glass has, and the composition may really crystallise or unmix.", "cell": "Number 4 of 6. One cell's values scatter about the glass's.", "atoms_in_the_cell": {"Ge": 31, "In": 12, "Se": 44, "Si": 13}, "structure": {"method": "A learned potential's quench, last relaxed in r²SCAN+rVV10 by our DFT code.", "cubic_cell_side_angstrom": 13.784, "positions_angstrom": {"Ge": [[1.22, 8.12, 11.65], [0.42, 4.95, 8.7], [9.11, 7.01, 11.1], [5.22, 6.17, 0.7], [1.83, 6.03, 10.52], [9.99, 3.8, 13.17], [1.88, 4.55, 12.57], [3.15, 4.82, 0.83], [8.15, 9.78, 3.97], [4.29, 13.49, 4.84], [6.45, 13.65, 7.61], [0.12, 6.91, 7.24], [7.76, 6.48, 0.83], [10.94, 7.01, 9.48], [12.64, 8.49, 8.58], [2.08, 2.92, 8.37], [0.56, 11.43, 6.8], [9.0, 1.19, 10.18], [1.23, 1.36, 2.4], [12.13, 10.26, 6.97], [10.47, 3.81, 8.15], [5.93, 7.99, 8.79], [1.09, 1.65, 6.23], [7.28, 9.25, 13.52], [3.75, 6.62, 9.01], [2.34, 7.86, 7.43], [2.02, 10.09, 8.36], [7.6, 6.14, 9.25], [12.31, 1.49, 13.45], [1.62, 5.54, 2.58], [6.59, 3.56, 12.55]], "In": [[11.87, 12.24, 2.71], [9.72, 4.0, 3.7], [1.47, 12.75, 11.92], [11.3, 10.36, 12.97], [5.91, 0.73, 11.58], [12.97, 7.27, 4.76], [6.3, 3.83, 8.28], [4.44, 3.72, 4.87], [3.45, 8.28, 5.12], [13.72, 9.8, 1.25], [4.33, 10.88, 5.57], [8.03, 12.26, 10.91]], "Se": [[6.53, 8.13, 6.33], [10.24, 6.29, 13.05], [6.38, 11.65, 13.43], [13.37, 3.98, 13.54], [0.23, 13.66, 0.73], [9.48, 6.38, 7.65], [2.37, 11.06, 13.77], [4.67, 1.37, 6.53], [11.17, 0.59, 5.5], [8.0, 3.96, 0.99], [11.68, 6.2, 2.61], [3.67, 4.7, 7.41], [11.88, 4.24, 6.1], [0.93, 11.88, 4.43], [11.46, 1.42, 9.38], [5.77, 10.82, 8.05], [4.73, 9.45, 11.1], [1.38, 7.86, 3.27], [0.8, 1.41, 11.09], [7.89, 0.05, 2.31], [13.55, 7.58, 13.39], [3.58, 13.01, 10.2], [9.1, 10.16, 1.54], [9.84, 13.03, 13.14], [4.7, 6.34, 3.78], [13.14, 11.59, 10.81], [11.51, 9.52, 4.8], [11.18, 1.73, 1.95], [10.57, 11.81, 7.98], [0.26, 13.59, 7.85], [4.12, 8.34, 0.77], [8.75, 9.4, 11.42], [12.09, 4.88, 9.96], [5.99, 5.95, 12.12], [8.17, 1.72, 7.93], [7.08, 4.28, 5.51], [8.32, 7.18, 3.44], [4.38, 2.79, 10.4], [3.66, 1.08, 13.51], [8.66, 3.62, 10.96], [5.1, 2.32, 2.76], [1.79, 4.08, 4.52], [7.77, 12.77, 5.67], [5.86, 10.69, 3.19]], "Si": [[12.73, 2.29, 5.3], [3.98, 10.93, 9.46], [1.95, 0.18, 4.41], [3.23, 2.5, 1.53], [8.28, 12.22, 0.76], [2.66, 2.41, 11.87], [13.03, 2.59, 2.99], [3.09, 9.17, 12.7], [0.34, 9.67, 10.03], [6.7, 6.43, 4.87], [11.69, 13.76, 7.63], [6.43, 12.84, 3.84], [13.28, 4.69, 1.99]]}}, "density": {"method": "The volume that VASP's r²SCAN+rVV10 gave after the learned potential's quench.", "known_error": "It was about 4% under the measured density in 32 chalcogenide glasses and films.", "g_per_cm3": 4.74}, "thermal_conductivity": {"method": "Calculated by the harmonic theory of Allen and Feldman, in r²SCAN+rVV10 without spin, by our plane-wave PAW DFT code. That relaxed the cell's atoms again at its volume, to 0.003 eV/Å, and found its force constants by perturbation theory, at 300 eV and Γ. They were interpolated to 4×4×4 wavevectors. The long-ranged forces of the Born charges are left out in this cell, and the levels there are smeared by 0.05 eV. A mode's diffusivity sums its couplings to the others by the heat flux, and we gave that sum's delta function a Gaussian's standard deviation of 0.42 meV, which is four spacings of the lower half of the modes. The modes have Bose–Einstein statistics, and the structure is frozen at every temperature. Anharmonicity, the long free paths of sound waves, any electrons' heat and a film's interfaces are left out.", "known_error": "It usually reads low, and it failed its check on changes. For about 35 chalcogenide glasses and films at room temperature, it gave a median of about 0.75 of the measured value, and 0.6 to 1.15 for eight in ten. Most bulk selenides read about 0.7, as did Ge₂Sb₂Te₅, the best-measured film, while one laboratory's films and two Te-rich glasses mostly read high. It followed the changes among bulk Ge–Ga–Se glasses, but among like tellurides it did worse than assuming none. Other temperatures are unchecked, and many such glasses soften or crystallise below 600 K.", "at_300_k_w_per_m_k": 0.203, "along_x_y_and_z_at_300_k_w_per_m_k": [0.183, 0.233, 0.194], "by_temperature_w_per_m_k": {"100 K": 0.18, "150 K": 0.193, "200 K": 0.199, "250 K": 0.202, "300 K": 0.203, "400 K": 0.205, "500 K": 0.206, "600 K": 0.206}, "notes_on_the_results": {"cautions": ["Its response to a field was very uneven, or off by over 10% by the program's estimate, so it was run again without the field."]}}, "run_times": ["r²SCAN+rVV10 relaxation, perturbation theory with a field and Allen–Feldman sums in our DFT code (100 atoms): 972 s on 16 vCPUs (AMD EPYC).", "r²SCAN+rVV10 relaxation, perturbation theory and Allen–Feldman sums in our DFT code (100 atoms): 876 s on 16 vCPUs (AMD EPYC)."]}